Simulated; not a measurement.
{"formula": "RhPtGa4", "space_group": "I4_1/amd", "property": "plasma frequency and Fermi velocity", "method": {"name": "r²SCAN", "program": "The DFT code and BoltzTraP2 26.3.1", "known_error": "In our tests on 28 metals, its plasma frequencies missed the measured ones by 13% in the median and were mostly too high, most of all in the magnets Fe and FeSn, at 1.7 and 2.6 times the measured."}, "notes": ["BoltzTraP2 interpolated the bands from 9921 irreducible k-points. The sums over the Fermi surface are at 300 K, without spin–orbit coupling. The plasma frequency is Drude's, unscreened. All electrons are taken to have one mean free path λ, which isn't calculated. Correlations that make electrons heavier are left out."], "structure": {"origin_choice": 2, "cell": {"a": 5.896, "c": 11.767}, "sites": [["Rh", "4a", 0, 0.75, 0.125], ["Pt", "4b", 0, 0.25, 0.375], ["Ga", "16f", 0.2421, 0, 0]], "relaxed_in": "r²SCAN", "starting_structure": "a calculated one from the Alexandria database"}, "values": {"plasma_frequency_eV": 6.78, "rms_fermi_velocity_1e5_m_per_s": 8.59, "resistivity_times_mean_free_path_1e-16_ohm_m2": 9.71, "lowest_plasma_frequency_eV": 6.77, "highest_plasma_frequency_eV": 6.81, "resistivity_times_mean_free_path_along_best_axis_1e-16_ohm_m2": 9.57, "resistivity_times_mean_free_path_along_worst_axis_1e-16_ohm_m2": 10.0}, "ground_state": {"method": "r²SCAN", "program": "dft", "energy_above_hull_meV_per_atom": 52, "magnetic_order": "none"}, "notes_on_the_results": {"notes": ["The plasma frequency is 6.77 eV in the ab plane and 6.81 along c, with a root mean square of 6.78. On their own k-mesh, these sums have 0.41 states per eV and atom at the Fermi level.", "The resistivity times λ is 9.57 × 10⁻¹⁶ Ω m² in the ab plane and 10.0 along c, with a harmonic mean of 9.71.", "The remaining notes are on the crystal's structure and ground state.", "The crystal's relaxation began in space group Fddd with 12 atoms in the primitive cell, and ended within 0.03 Å of the higher symmetry of space group I4_1/amd."]}, "run_times": {"this_property": ["r²SCAN single point with band energies, 19 runs (12 atoms, 245 k-points): from 13 s (bands at 79 k-points) to 95 s (bands at 1,229 k-points) on 16 vCPUs, summing to 15 min.", "BoltzTraP2, band interpolation and Boltzmann transport, 4 runs (12 atoms, 6 bands): from 11 s (79 irreducible k-points) to 20 s (503 irreducible k-points) on 4 vCPUs (AMD EPYC), summing to 64 s.", "BoltzTraP2, band interpolation and Boltzmann transport, 2 runs (12 atoms, 6 bands): 54 s (3,564 irreducible k-points) and 5.0 min (9,921 irreducible k-points) on 32 vCPUs.", "Together these used 7.2 vCPU-hours."]}}